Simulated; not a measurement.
{"formula": "Sr2Au4Ga3Bi", "space_group": "P-4m2", "property": "Mössbauer parameters", "of": {"nucleus": "197Au"}, "method": {"name": "r²SCAN", "program": "dft", "known_error": "Those of linear gold(I) were 11 to 38% too small, and those of square-planar gold(III) up to 1.9 mm/s off, most of all where the measured one is near zero."}, "notes": ["Spin–orbit coupling is left out, which can move the gradients at and beside Au and Bi. In our tests it moved some heavy elements' by next to nothing, and Bi's in Bi₂Se₃ by over half.", "The line was fitted to shifts from −1.47 to +2.45 mm/s, so one outside that range may be further off."], "caution": "Some of these results are doubtful; see the notes after them.", "values": {"sites": {"Au1": {"isomer_shift_mm_per_s": null, "quadrupole_splitting_mm_per_s": 0.85, "Vzz_1e21_V_per_m2": 8.0, "asymmetry": 0, "Vzz_axis": "along c"}, "Au2": {"isomer_shift_mm_per_s": null, "quadrupole_splitting_mm_per_s": 1.08, "Vzz_1e21_V_per_m2": 10.1, "asymmetry": 0, "Vzz_axis": "along c"}, "Au3": {"isomer_shift_mm_per_s": null, "quadrupole_splitting_mm_per_s": -1.17, "Vzz_1e21_V_per_m2": -10.7, "asymmetry": 0.47, "Vzz_axis": "along c (towards a neighbouring Ga)"}}}, "structure": {"cell": {"a": 4.57, "c": 11.044}, "sites": [["Sr", "2g", 0, 0.5, 0.2362], ["Au", "1a", 0, 0, 0], ["Au", "1b", 0.5, 0.5, 0], ["Au", "2g", 0, 0.5, 0.6587], ["Ga", "1c", 0.5, 0.5, 0.5], ["Ga", "2g", 0, 0.5, 0.8861], ["Bi", "1d", 0, 0, 0.5]], "relaxed_in": "r²SCAN", "starting_structure": "a calculated one from the Alexandria database"}, "ground_state": {"method": "r²SCAN", "program": "dft", "energy_above_hull_meV_per_atom": 46, "magnetic_order": "none"}, "notes_on_the_results": {"notes": ["The parameters are for atoms at rest. Velocities are for the γ ray of 77.3 keV. The splitting has the sign of eQVzz, for the ground level's tabulated quadrupole moment Q of +547 mb (Stone, IAEA, INDC(NDS)-0833, 2021). A site's number counts its element's sites in the structure's order.", "At Au1 the isomer shift comes out as +3.81 mm/s.", "At Au1, a coarser mesh of k-points changes the quadrupole splitting by 0.05 mm/s.", "At Au2 the isomer shift comes out as +3.81 mm/s.", "At Au3 the isomer shift comes out as +4.04 mm/s.", "By Löwdin's projections in the DFT code, Au1's d orbitals hold 9.61 electrons, and dxy + dx²−y² − (dxz + dyz)/2 − dz² is −0.01, with z along the axis of Vzz; Au2's d orbitals hold 9.61 electrons, and dxy + dx²−y² − (dxz + dyz)/2 − dz² is −0.01, with z along the axis of Vzz; Au3's d orbitals hold 9.63 electrons, and dxy + dx²−y² − (dxz + dyz)/2 − dz² is +0.03, with z along the axis of Vzz. These counts move charge from anions to cations, so they compare only between sites with like neighbours, and to about 0.03 electron. A positive imbalance makes Vzz more positive, but uneven p orbitals, which aren't counted, often outweigh it.", "The isomer shift is against a source in Pt, from the density at the nucleus by a straight line that is fitted to the measured shifts of 12 sites. It misses those by nearly a fifth of their range, so the shift isn't given as a value."]}, "run_times": {"this_property": ["r²SCAN single point with electric field gradients (10 atoms, 1,620 k-points): 95 s on 4 vCPUs (Intel Xeon).", "r²SCAN single point with electric field gradients on a coarser k-mesh as a check (10 atoms, 784 k-points): 2.1 min on 4 vCPUs (Intel Xeon).", "r²SCAN single point (10 atoms, 384 k-points): 43 s on 4 vCPUs (AMD EPYC).", "Together these used 18 vCPU-minutes."]}}